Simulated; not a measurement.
{"formula": "BaCa6Mg2", "space_group": "C2/m", "property": "magnetic moments under pressure", "method": {"name": "r²SCAN, from cells of slightly less and more volume with the shape and atoms relaxed, at 0 K", "program": "dft", "known_error": "In our tests of r²SCAN on three strongly magnetic metals, the net moment's fall with pressure was within 12% of the measured one in two of them, but three times too small in YFe₂, and in 29 crystals whose d ln m/d ln V was 1 or more, another meta-GGA found no magnetic order in half, and typically differed by a factor of two in the rest."}, "caution": "The crystal's structure or ground state is in some doubt; see the notes after the results.", "values": {"log_moment_slope_with_log_volume": -0.04, "hydrostatic_bulk_modulus_GPa": 18.5}, "structure": {"cell": {"a": 14.297, "b": 4.039, "c": 13.317, "beta": 108.55}, "sites": [["Ba", "2a", 0, 0, 0], ["Ca", "4i", 0.0147, 0, 0.3316], ["Ca", "4i", 0.3024, 0, 0.1317], ["Ca", "4i", 0.3235, 0, 0.4272], ["Mg", "4i", 0.3371, 0, 0.7599]], "relaxed_in": "r²SCAN", "starting_structure": "a calculated one from the Alexandria database"}, "ground_state": {"method": "r²SCAN", "program": "dft", "energy_above_hull_meV_per_atom": 34, "magnetic_order": "ferromagnetic", "kind_of_order_is_decided_in_this_method": false}, "notes_on_the_results": {"notes": ["With 2% less and more volume (steps of 0.02 in ln V), and the shape and atoms relaxed, in the same magnetic order, the pressure changes by +0.38 and −0.36 GPa, which is a bulk modulus of 18.5 GPa. Each 1% of volume changes a by 0.36%, b by 0.31% and c by 0.33%, and the angles too.", "The integral of the spin density's size, which is 0.17 μB per atom, changes by +0.02% when squeezed and by −0.15% when stretched, so d ln m/d ln V is −0.04. The net moment changes by −0.015 and +0.012 μB per formula unit.", "The remaining notes are on the crystal's structure and ground state.", "The magnetic order is undecided, since no order with opposed spins was tried. DFT often gives a metal weak moments that the real one lacks, so this one's may not be real."]}, "run_times": {"this_property": ["r²SCAN relaxation in a fixed cell, 9 runs (9 atoms, 288 k-points, spin-polarised): from 47 s (1 step) to 7.3 min (4 steps) on 16 vCPUs, summing to 19 min."]}}